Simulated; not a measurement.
{"formula": "LiTl3Ga2I6", "space_group": "C2/m", "property": "electric field gradients and quadrupole couplings", "method": {"name": "r²SCAN+rVV10", "program": "dft", "known_error": "In our tests on 74 crystals, 83 quadrupole couplings of various elements lay typically 10% from the measured ones, and within 25% four times in five, though small ones can be far off."}, "notes": ["The gradients are for atoms at rest. Vzz is the tensor's principal value of largest size. A coupling is the size of eQVzz/h, for the isotope's tabulated quadrupole moment Q (Stone, IAEA, INDC(NDS)-0833, 2021). A site's number counts its element's sites in the structure's order.", "Spin–orbit coupling is left out, which can move the gradients at and beside Tl and I. In our tests it moved some heavy elements' by next to nothing, and Bi's in Bi₂Se₃ by over half.", "We haven't compared a gradient at Tl1 and Tl2 with measurement, so the known error doesn't cover it.", "The remaining notes are on the crystal's structure and ground state.", "Without spin–orbit coupling, the gap in r²SCAN+rVV10 of a halide of Tl or Pb is typically about 10% too narrow.", "With spin–orbit coupling a gap in r²SCAN+rVV10 is usually too narrow, so it needn't be nearer the real one than the gap without."], "values": {"sites": {"Li": {"Vzz_1e21_V_per_m2": 0.025, "asymmetry": 0.19, "isotope": "7Li", "quadrupole_coupling_size_MHz": 0.024, "highest_NQR_line_MHz": 0.012}, "Tl1": {"Vzz_1e21_V_per_m2": -5.5, "asymmetry": 0.38}, "Tl2": {"Vzz_1e21_V_per_m2": -3.81, "asymmetry": 0.14}, "Ga": {"Vzz_1e21_V_per_m2": 0.45, "asymmetry": 0.5, "isotope": "69Ga", "quadrupole_coupling_size_MHz": 1.86, "highest_NQR_line_MHz": 0.966}, "I1": {"Vzz_1e21_V_per_m2": -4.41, "asymmetry": 0.21, "Vzz_axis": "along its bonds to Li and Tl", "isotope": "127I", "quadrupole_coupling_size_MHz": 73.4, "highest_NQR_line_MHz": 21.8}, "I2": {"Vzz_1e21_V_per_m2": -3.99, "asymmetry": 0.1, "Vzz_axis": "towards a neighbouring Li", "isotope": "127I", "quadrupole_coupling_size_MHz": 66.4, "highest_NQR_line_MHz": 19.9}}}, "structure": {"cell": {"a": 8.098, "b": 13.799, "c": 8.292, "beta": 108.64}, "sites": [["Li", "2a", 0, 0, 0], ["Tl", "2d", 0, 0.5, 0.5], ["Tl", "4h", 0, 0.1752, 0.5], ["Ga", "4g", 0, 0.3354, 0], ["I", "4i", 0.2388, 0, 0.7651], ["I", "8j", 0.2273, 0.1573, 0.2149]], "relaxed_in": "r²SCAN+rVV10", "starting_structure": "a calculated one from the Alexandria database"}, "ground_state": {"method": "r²SCAN+rVV10", "program": "dft", "energy_above_hull_meV_per_atom": 80, "magnetic_order": "none"}, "notes_on_the_results": {"notes": ["By Löwdin's projections, I1's p orbital along the axis of Vzz holds 1.81 electrons, and the two across it 1.72 each on average; I2's p orbital along the axis of Vzz holds 1.81 electrons, and the two across it 1.72 each on average. These counts move charge from anions to cations, so they compare only between sites with like neighbours, and to about 0.03 electron. In our tests an imbalance of under 0.2 electron followed the gradient poorly."]}, "run_times": {"this_property": ["r²SCAN+rVV10 single point with electric field gradients (12 atoms, 100 k-points): 15 s on 16 vCPUs (Intel Xeon).", "r²SCAN+rVV10 single point (12 atoms, 100 k-points): 80 s on 16 vCPUs (Intel Xeon).", "Together these used 25 vCPU-minutes."]}}